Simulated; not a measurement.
{"formula": "Zr6RuSi2", "space_group": "P-62m", "property": "Mössbauer parameters", "of": {"nucleus": "99Ru"}, "method": {"name": "r²SCAN", "program": "dft", "known_error": "In our tests its isomer shifts missed 11 measured ones by 0.06 mm/s on average, of a range of 1.9."}, "notes": ["The parameters are for atoms at rest. Velocities are for the γ ray of 89.4 keV. The coupling is eQVzz, for the excited level's tabulated quadrupole moment Q of +231 mb (Stone, IAEA, INDC(NDS)-0833, 2021).", "The isomer shift is against Ru metal, from the density at the nucleus by a straight line that is fitted to the measured shifts of 11 sites. Four of those are complex ions, which we calculated in salts of our own choice. We haven't compared this nucleus's calculated couplings with measured ones."], "structure": {"cell": {"a": 7.581, "c": 3.563}, "sites": [["Zr", "3f", 0.4136, 0, 0], ["Zr", "3g", 0.742, 0, 0.5], ["Ru", "1a", 0, 0, 0], ["Si", "2d", "1/3", "2/3", 0.5]], "relaxed_in": "r²SCAN", "starting_structure": "a calculated one from the Alexandria database"}, "values": {"sites": {"Ru": {"isomer_shift_mm_per_s": 0.33, "quadrupole_coupling_mm_per_s": 1.01, "Vzz_1e21_V_per_m2": 13.0, "asymmetry": 0, "Vzz_axis": "along c"}}}, "ground_state": {"method": "r²SCAN", "program": "dft", "energy_above_hull_meV_per_atom": 114, "magnetic_order": "none"}, "notes_on_the_results": {"notes": ["By Löwdin's projections, Ru's d orbitals hold 7.43 electrons, and dxy + dx²−y² − (dxz + dyz)/2 − dz² is 0.00, with z along the axis of Vzz. These counts move charge from anions to cations, so they compare only between sites with like neighbours, and to about 0.03 electron. A positive imbalance makes Vzz more positive, but uneven p orbitals, which aren't counted, often outweigh it."]}, "run_times": {"this_property": ["r²SCAN single point with electric field gradients (9 atoms, 2,783 k-points): 22 s on 16 vCPUs (Intel Xeon).", "r²SCAN single point with electric field gradients (9 atoms, 1,458 k-points): 52 s on 4 vCPUs (Intel Xeon).", "r²SCAN single point (9 atoms, 686 k-points): 43 s on 4 vCPUs (Intel Xeon).", "Together these used 12 vCPU-minutes."]}}